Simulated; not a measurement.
{"formula": "La2In", "space_group": "P-6m2", "property": "pair of antisites", "of": {"defect": "In and La on each other's sites", "charge": 0}, "method": {"name": "r²SCAN supercell, relaxed in a fixed cell", "program": "dft", "known_error": "It wasn't checked against measurement; in our tests larger cells changed it by up to 0.52 eV, and may change it by more where the two atoms aren't neighbours or leave their sites."}, "notes": ["An element's sites are numbered in the order in which the structure lists them."], "caution": "Some of these results are doubtful; see the notes after them.", "structure": {"cell": {"a": 5.706, "c": 7.082}, "sites": [["La", "1a", 0, 0, 0], ["La", "1d", "1/3", "2/3", 0.5], ["La", "2i", "2/3", "1/3", 0.2278], ["In", "1b", 0, 0, 0.5], ["In", "1c", "1/3", "2/3", 0]], "relaxed_in": "r²SCAN", "starting_structure": "a calculated one from the Materials Project"}, "values": {"energy_to_exchange_two_nearby_atoms_eV": null}, "ground_state": {"method": "r²SCAN", "program": "dft", "energy_above_hull_meV_per_atom": 7, "magnetic_order": "antiferromagnetic"}, "notes_on_the_results": {"notes": ["Those differ slightly, which adds to the error of any difference between the runs, and can by itself fail a check.", "Its energy isn't settled. The relaxation of one of its forms didn't finish, and that may lie lower than the rest. Of the 23 atoms over 5.7 Å away, it moves 1 by more than the 0.5 Å that is allowed. The largest such move is La's 0.53 Å, so the supercell may be too small for it, or the crystal unstable. The crystal itself has a lower form, into which the defect lets it relax. With both atoms back on their own sites, the supercell of 48 atoms relaxes to 10 meV per atom under the crystal, or 0.46 eV in all. There La has moved furthest, by 0.36 Å, and to within 0.1 Å the space group is Pmmn. In a metal, so small a gain may come from the sampling of k-points. It changes the moments of atoms over 5.7 Å away by up to 0.6 μB, so the supercell has left the crystal's magnetic state. In a supercell of 48 atoms that repeats every 11.4 Å, the calculation gave 1.44 eV for the exchange of In1–La3 (3.82 Å). The swap is set against the supercell relaxed without it, which lies 0.46 eV under the undistorted crystal. The cell's net moment changed by 1.90 μB. A lone swap's energy in this crystal may be very different, so nothing here counts as a value. A learned potential (PET-OMat) finds the crystal itself ready to distort, as DFT does, so DFT started from the undistorted crystal. Other minima weren't looked for, and one may be lower.", "The remaining notes are on the crystal's structure and ground state.", "The crystal's relaxation began in space group P6_3/mmc with 6 atoms in the primitive cell, and didn't keep that symmetry.", "DFT often gives a metal weak moments that the real one lacks, so this one's may not be real."]}, "run_times": {"this_property": ["The learned potential PET-OMat, relaxations of a supercell with an antisite pair (48 atoms, 6 defect positions): 48 s on 16 vCPUs (AMD EPYC).", "r²SCAN relaxation in a fixed cell, 4 runs (48 atoms, 18 k-points, spin-polarised): from 8.0 min (7 steps) to 31 min (14 steps) on 16 vCPUs, summing to 74 min.", "r²SCAN relaxation in a fixed cell (48 atoms, 18 k-points, spin-polarised, 12 steps): 2.5 h on 16 vCPUs (AMD EPYC).", "r²SCAN relaxation in a fixed cell (48 atoms, 18 k-points, spin-polarised, 11 steps): 1.8 h on 32 vCPUs (AMD EPYC).", "r²SCAN relaxation in a fixed cell, with its SCF unconverged, 2 runs (48 atoms, 18 k-points, spin-polarised): 19 to 24 min each on 16 vCPUs (AMD EPYC).", "r²SCAN relaxation in a fixed cell, unfinished (48 atoms, 18 k-points, spin-polarised): 6.3 h on 32 vCPUs (Intel Xeon).", "r²SCAN single point, 2 runs (12 atoms, spin-polarised): 42 s (72 k-points) and 55 s (400 k-points) on 4 vCPUs.", "r²SCAN single point (48 atoms, 100 k-points, spin-polarised): 19 min on 16 vCPUs (AMD EPYC).", "r²SCAN single point (48 atoms, 100 k-points, spin-polarised): 19 s on one H100 GPU.", "r²SCAN single point, 2 runs (48 atoms, 100 k-points, spin-polarised): 75 to 82 min each on 16 vCPUs (AMD EPYC).", "Together these used 377 vCPU-hours and 19 s of an H100.", "Its runs, timed or not, include those on the perfect crystal."]}}